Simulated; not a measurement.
{"material": "amorphous SiO₂/largely crystalline HfO₂ with an oxide layer of 50% Ba and 50% La, at 3.6×10¹⁴ cations/cm²", "family": "thinner and thicker dipole layers between amorphous silica and largely crystalline hafnia", "design": {"dopant": "La", "codopant": "Ba", "share": 50, "cations": 4}, "added_cations_1e14_per_cm2": {"Ba": 1.81, "La": 1.81}, "method": "Learned potentials made this structure. NEP89 quenched the two films, and PET-MAD relaxed them, and then, with every mass set to 25 u, melted the middle of the stack at 5000 K, held it at 3200 K for 4.5 ps, cooled it to 1400 K in 9 ps and then to 100 K, and relaxed it. r²SCAN at 500 eV (PAW, Γ point, dipole correction) then relaxed it for up to 12 steps, towards 0.12 eV/Å. Atoms tagged 0 stayed where the potentials put them, and those tagged 2 moved as one body. The undoped stacks' and crystalline oxides' values were calculated beforehand in the DFT code, with the same PAW files. A threshold shift is the vacuum step of a blank, which is the same stack with a layer of HfO₂, less this stack's. The blank's layer has as many cations as this one. What HSE06 adds to the blank is taken from a blank with eight. No cell was tested for whether bonds still join the silica to the hafnia.", "check_against_measurements": "At this dose the method failed its check. With La, Al and Y, mean shifts from the blank were 0.165 V off, where predicting no shift gives 0.166, though the three came out in the measured order. From the stack with no layer, which wasn't the check's zero, they were 0.05 V off. The measured values were interpolated or scaled from other doses, and the other elements and quantities are unchecked at this one. No measured shift was compared for Ba. Measured with La alone, in other stacks: −55 mV for each 10¹⁴/cm² (Suarez-Segovia et al., IEEE Electron Device Letters), and −0.35 V from a cap of unknown dose (Sato et al., VLSI Symposium 2008).", "limits": "There is no silicon channel, gate metal or fixed charge, and the layer was put at the interface by hand. The potentials have no explicit long-range electrostatics. PET-MAD's energies favour large dipoles more than r²SCAN's do, so it probably exaggerates differences between layers. The slab's free faces can set its gap. The melt's height is fixed by an assumed volume for each oxide, which the added thickness mostly repeats.", "note": "This is one small glass. Its step scatters from glass to glass by 0.6 to 1.2 V, depending on the layer, so only the mean of many is a prediction. A state's shares are as the DFT code divides it among the atoms, and another division would give other shares.", "zero_of_the_shifts": "The blank only adds HfO₂ to HfO₂, which should shift nothing, yet its vacuum step lies 0.21 ± 0.05 V from that of the stack with no layer, for an unknown cause. So the zero of these shifts is unsure by about that much, and those from the blank were mostly more negative than the measured ones.", "threshold_shift_of_all_cells_V": {"mean": -0.642, "standard_error": 0.069, "cells": 128, "mean_from_the_stack_with_no_layer": -0.429}, "r2SCAN": {"vacuum_step_hafnia_less_silica_eV": -1.011, "slab_gap_eV": 4.289, "highest_filled_state_shares": {"O": 0.94, "Si": 0.0, "Hf": 0.06, "Ba": 0.0, "La": 0.0}, "lowest_empty_state_shares": {"O": 0.39, "Si": 0.0, "Hf": 0.61, "Ba": 0.0, "La": 0.0}, "threshold_shift_V": -0.521, "largest_force_left_eV_per_angstrom": 0.11, "dopants": {"Ba": {"effective_coordination_number": 5.51, "oxygen_bond_angstrom": 2.708, "share_of_its_oxygens_on_Si": 0.6, "share_of_its_oxygens_on_Hf": 0.5}, "La": {"effective_coordination_number": 5.71, "oxygen_bond_angstrom": 2.45, "share_of_its_oxygens_on_Si": 0.58, "share_of_its_oxygens_on_Hf": 0.5}}, "Si_O_Si_bridges": 44, "oxygens_on_one_Si": 8, "O_O_bonds": 0}, "structure_from_the_learned_potentials": {"cell_angstrom": [10.5, 10.5, 28.0], "elements": "O O O O O O Si O Si Si Si O O O O O Si Si Si O O O O O O Si Si Si O O O Si O O O O Si O O O O Si O O O O Si Si O O Si Si O O Si O O O O O Si Si Si Si O O O Si O O O Si O O Hf O O Hf Hf Hf O O O Hf O O O O Hf O O O Hf O O Hf O O O O Hf O Hf O O Hf O O O O O O Hf Hf Hf O Hf Hf O O O Hf Hf O Hf O O O Hf O Hf O O O O O O O O Hf Hf O O Hf O Ba O La O O O Ba La", "tags": "010001100100101110101101100111011110100001101111011100001100000110101010222211121121122122122121222111221222211122111111122211121211212121222211111111111", "positions_angstrom": [[2.609, 7.785, 8.253], [7.955, 4.116, 11.144], [5.663, 5.964, 8.47], [4.306, 8.141, 6.305], [8.296, 1.01, 6.141], [6.019, 5.922, 12.058], [8.343, 10.112, 11.011], [8.242, 5.737, 7.465], [5.286, 4.387, 8.404], [7.329, 3.408, 12.513], [10.488, 8.053, 6.419], [6.395, 3.799, 7.394], [2.672, 1.261, 14.87], [2.153, 3.563, 5.685], [5.281, 4.039, 9.979], [1.014, 9.352, 9.71], [0.476, 4.064, 9.379], [8.825, 5.439, 5.978], [2.31, 8.358, 9.736], [3.838, 4.085, 7.742], [4.462, 1.117, 9.908], [1.182, 5.427, 12.506], [0.274, 1.742, 5.975], [7.845, 2.01, 12.971], [8.048, 9.535, 12.471], [6.728, 1.001, 6.472], [0.624, 3.317, 6.219], [3.353, 0.44, 10.914], [7.719, 6.59, 9.793], [8.854, 9.142, 9.767], [6.477, 1.127, 8.1], [5.69, 0.323, 9.244], [6.956, 4.666, 19.077], [6.813, 0.067, 10.442], [5.68, 3.381, 12.366], [6.797, 8.0, 7.489], [0.476, 1.543, 11.236], [1.538, 8.068, 5.901], [9.853, 0.628, 8.169], [2.889, 5.972, 6.23], [6.051, 10.086, 6.048], [2.119, 5.527, 11.238], [1.891, 1.069, 10.613], [4.785, 4.361, 5.325], [3.84, 0.627, 12.397], [1.892, 4.656, 9.888], [1.219, 0.925, 14.185], [10.158, 9.396, 8.86], [9.567, 6.902, 5.681], [0.078, 2.844, 10.361], [7.29, 6.084, 13.084], [8.596, 5.572, 10.694], [9.976, 4.324, 5.649], [4.895, 9.647, 8.369], [7.15, 6.618, 8.282], [6.222, 2.207, 5.488], [2.139, 7.118, 10.775], [3.634, 5.156, 11.741], [7.487, 4.775, 5.216], [0.604, 3.731, 7.773], [3.409, 4.463, 6.208], [5.507, 8.925, 7.051], [6.265, 3.812, 5.774], [5.122, 4.644, 11.481], [3.348, 9.32, 10.535], [0.049, 7.833, 8.07], [7.618, 4.576, 13.669], [2.859, 7.511, 6.669], [9.897, 5.23, 9.802], [9.984, 9.557, 6.07], [8.639, 6.386, 12.156], [9.77, 0.587, 6.562], [8.896, 3.66, 20.77], [1.903, 8.911, 20.777], [7.147, 10.325, 21.256], [3.647, 1.265, 22.784], [5.829, 1.596, 18.24], [3.695, 0.999, 16.561], [1.813, 3.821, 18.644], [5.398, 2.412, 22.358], [5.494, 1.336, 15.602], [0.681, 2.364, 18.178], [3.652, 8.956, 22.736], [10.347, 0.956, 17.158], [7.147, 9.656, 15.338], [1.9, 6.189, 20.968], [7.149, 6.516, 22.78], [0.475, 7.767, 18.303], [7.148, 5.074, 21.254], [1.899, 3.661, 20.773], [10.498, 6.948, 15.408], [5.401, 3.658, 20.771], [3.648, 10.324, 21.259], [7.137, 9.632, 18.705], [8.898, 8.909, 20.774], [5.648, 8.213, 15.357], [0.15, 6.515, 22.782], [5.397, 0.937, 20.97], [7.149, 1.266, 22.78], [4.017, 6.903, 15.462], [10.449, 6.102, 17.229], [0.297, 5.054, 19.081], [8.897, 2.412, 22.355], [3.65, 3.707, 22.73], [4.796, 9.017, 13.884], [1.901, 7.66, 22.36], [1.899, 0.939, 20.969], [0.148, 1.267, 22.782], [3.65, 6.514, 22.78], [3.702, 4.826, 19.109], [8.573, 6.975, 17.97], [1.932, 5.202, 17.011], [0.148, 10.326, 21.258], [3.649, 5.074, 21.254], [9.113, 8.774, 18.613], [8.488, 1.636, 17.095], [5.252, 3.4, 18.65], [3.836, 6.001, 17.185], [5.878, 7.173, 17.421], [1.938, 10.386, 17.088], [9.368, 9.605, 16.836], [5.399, 7.661, 22.356], [1.899, 2.412, 22.358], [0.148, 8.957, 22.733], [5.186, 8.746, 18.647], [8.96, 4.844, 16.575], [3.416, 7.632, 18.341], [8.898, 0.936, 20.968], [1.931, 9.127, 18.627], [5.397, 8.909, 20.771], [6.909, 0.55, 16.91], [4.927, 9.655, 16.864], [5.399, 6.186, 20.965], [0.119, 10.192, 19.116], [7.146, 8.958, 22.73], [3.442, 2.617, 17.738], [7.149, 3.709, 22.732], [3.71, 10.09, 19.175], [0.146, 3.708, 22.729], [0.148, 5.076, 21.255], [8.899, 7.661, 22.359], [8.899, 6.188, 20.968], [5.409, 4.617, 16.982], [7.287, 5.528, 17.385], [0.824, 1.843, 12.827], [10.284, 4.143, 14.217], [0.875, 9.868, 13.91], [9.255, 8.775, 14.521], [9.657, 0.607, 11.11], [0.14, 1.524, 15.265], [7.131, 7.067, 14.349], [2.519, 7.877, 13.519], [5.909, 0.534, 13.328]]}, "structure_after_r2SCAN": {"cell_angstrom": [10.5, 10.5, 28.0], "elements": "O O O O O O Si O Si Si Si O O O O O Si Si Si O O O O O O Si Si Si O O O Si O O O O Si O O O O Si O O O O Si Si O O Si Si O O Si O O O O O Si Si Si Si O O O Si O O O Si O O Hf O O Hf Hf Hf O O O Hf O O O O Hf O O O Hf O O Hf O O O O Hf O Hf O O Hf O O O O O O Hf Hf Hf O Hf Hf O O O Hf Hf O Hf O O O Hf O Hf O O O O O O O O Hf Hf O O Hf O Ba O La O O O Ba La", "tags": "010001100100101110101101100111011110100001101111011100001100000110101010222211121121122122122121222111221222211122111111122211121211212121222211111111111", "positions_angstrom": [[2.609, 7.785, 8.253], [7.964, 4.092, 11.084], [5.663, 5.964, 8.47], [4.306, 8.141, 6.305], [8.296, 1.01, 6.141], [5.985, 5.83, 12.054], [8.279, 10.103, 10.896], [8.242, 5.737, 7.465], [5.286, 4.387, 8.404], [7.356, 3.324, 12.428], [10.488, 8.053, 6.419], [6.395, 3.799, 7.394], [2.634, 1.288, 14.672], [2.153, 3.563, 5.685], [5.297, 4.0, 9.958], [0.912, 9.216, 9.824], [0.451, 4.088, 9.359], [8.825, 5.439, 5.978], [2.296, 8.337, 9.734], [3.838, 4.085, 7.742], [4.396, 1.174, 9.804], [1.158, 5.484, 12.418], [0.274, 1.742, 5.975], [7.875, 1.908, 12.813], [8.015, 9.439, 12.312], [6.728, 1.001, 6.472], [0.624, 3.317, 6.219], [3.246, 0.505, 10.774], [7.706, 6.593, 9.796], [8.74, 9.146, 9.629], [6.477, 1.127, 8.1], [5.639, 0.35, 9.216], [6.847, 4.746, 18.719], [6.737, 0.106, 10.426], [5.704, 3.269, 12.305], [6.797, 8.0, 7.489], [0.402, 1.54, 11.081], [1.538, 8.068, 5.901], [9.853, 0.628, 8.169], [2.889, 5.972, 6.23], [6.051, 10.086, 6.048], [2.159, 5.487, 11.202], [1.784, 1.079, 10.369], [4.785, 4.361, 5.325], [3.662, 0.732, 12.265], [1.884, 4.626, 9.86], [1.177, 0.968, 14.01], [10.133, 9.376, 8.859], [9.567, 6.902, 5.681], [-0.033, 2.874, 10.29], [7.261, 5.977, 13.065], [8.591, 5.564, 10.674], [9.976, 4.324, 5.649], [4.895, 9.647, 8.369], [7.15, 6.618, 8.282], [6.222, 2.207, 5.488], [2.304, 7.071, 10.744], [3.61, 4.984, 11.752], [7.487, 4.775, 5.216], [0.604, 3.731, 7.773], [3.409, 4.463, 6.208], [5.507, 8.925, 7.051], [6.265, 3.812, 5.774], [5.11, 4.546, 11.474], [3.301, 9.386, 10.44], [0.049, 7.833, 8.07], [7.609, 4.465, 13.613], [2.859, 7.511, 6.669], [9.906, 5.283, 9.782], [9.984, 9.557, 6.07], [8.607, 6.339, 12.158], [9.77, 0.587, 6.562], [8.778, 3.721, 20.43], [1.785, 8.972, 20.437], [7.028, 10.386, 20.916], [3.528, 1.326, 22.444], [5.683, 1.634, 17.897], [3.639, 1.023, 16.364], [1.71, 3.876, 18.327], [5.28, 2.473, 22.018], [5.406, 1.359, 15.331], [0.55, 2.421, 17.962], [3.534, 9.017, 22.395], [10.221, 1.037, 16.924], [7.008, 9.678, 15.052], [1.782, 6.25, 20.628], [7.031, 6.577, 22.44], [0.322, 7.842, 17.996], [7.03, 5.136, 20.914], [1.781, 3.722, 20.433], [10.474, 7.007, 15.134], [5.283, 3.719, 20.431], [3.53, 10.385, 20.919], [7.0, 9.698, 18.409], [8.78, 8.97, 20.434], [5.535, 8.228, 15.082], [0.032, 6.577, 22.442], [5.279, 0.999, 20.63], [7.031, 1.327, 22.44], [3.891, 6.945, 15.182], [10.34, 6.157, 16.946], [0.197, 5.126, 18.765], [8.779, 2.474, 22.015], [3.532, 3.768, 22.389], [4.752, 8.959, 13.543], [1.782, 7.721, 22.02], [1.781, 1.0, 20.629], [0.03, 1.328, 22.442], [3.532, 6.575, 22.44], [3.604, 4.897, 18.782], [8.426, 7.045, 17.595], [1.815, 5.232, 16.686], [0.03, 10.387, 20.918], [3.531, 5.136, 20.914], [8.975, 8.811, 18.305], [8.372, 1.751, 16.795], [5.154, 3.458, 18.318], [3.726, 6.035, 16.886], [5.728, 7.193, 17.156], [1.809, 10.443, 16.8], [9.154, 9.731, 16.568], [5.281, 7.722, 22.016], [1.78, 2.473, 22.018], [0.03, 9.018, 22.393], [5.055, 8.776, 18.328], [8.895, 4.884, 16.288], [3.269, 7.684, 18.019], [8.78, 0.997, 20.627], [1.807, 9.171, 18.308], [5.279, 8.971, 20.431], [6.853, 0.582, 16.62], [4.794, 9.657, 16.543], [5.281, 6.248, 20.625], [-0.013, 10.254, 18.791], [7.028, 9.019, 22.39], [3.325, 2.676, 17.483], [7.03, 3.77, 22.392], [3.591, 10.162, 18.826], [0.028, 3.769, 22.389], [0.03, 5.137, 20.915], [8.781, 7.722, 22.019], [8.781, 6.249, 20.628], [5.291, 4.645, 16.635], [7.175, 5.565, 16.997], [0.804, 1.859, 12.64], [10.314, 4.146, 14.065], [0.76, 9.929, 13.752], [9.165, 8.787, 14.302], [9.602, 0.579, 10.974], [0.121, 1.641, 15.07], [7.058, 6.93, 14.351], [2.347, 7.926, 13.39], [5.793, 0.542, 13.115]]}, "run_times": ["melt and quench of 2 cells with the learned potential PET-MAD, 64 runs (153 atoms): 1,863 to 4,908 s each on 4 vCPUs (AMD EPYC, Intel Xeon).", "r²SCAN relaxation, 128 runs (153 atoms): 119 to 816 s each on 16 vCPUs (AMD EPYC, Intel Xeon).", "HSE06 single point, 4 runs (153 atoms): 329 to 444 s each on 16 vCPUs (AMD EPYC)."]}